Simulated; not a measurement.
{"formula": "CrO(OH)", "space_group": "R3m", "property": "infrared spectrum", "method": {"name": "r²SCAN+U+rVV10 (U = 1 eV on Cr), from the harmonic vibrations at Γ and the Born charges, with those charges from Berry phases, and with the electronic permittivity in HSE06", "program": "dft", "known_error": "In our tests of r²SCAN on 200 measured infrared and Raman lines of 41 crystals, half of the frequencies were within 1.6% and nine in ten within 7%, soft ones worst, but no intensity was compared with a measurement; none of those tests was on a magnet."}, "notes": ["In our tests HSE06's electronic permittivity was 5% below the measured one in MnO, and 7 to 25% below PBEsol+U's in four oxides.", "By symmetry, the optical modes are 3A1 + 3E, seen in both Raman and infrared spectra.", "Only a few kinds of bond are examined in naming a mode's motion, so it may also stretch others.", "The magnetic order has less symmetry than the atoms, and the modes are averaged over its domains, so any splitting that it causes is left out.", "The lines are at their harmonic, transverse frequencies. Stability away from Γ wasn't calculated. Intensities are areas, averaged over directions and for a mole of the formula as it's written. A relative one has the largest as 100. Brackets give the direction of the field that is absorbed. Only the main shares of the kinetic energy are given.", "The remaining notes are on the crystal's structure and ground state.", "A real form can lie above another if it is made at high pressure or temperature. DFT can also misrank two forms, as r²SCAN puts rutile above anatase, and hcp Co above bcc.", "In our tests on oxides, the gap in r²SCAN with a U missed measured ones by 0.5 eV on average, and was about as often too wide as too narrow.", "r²SCAN+U+rVV10 can choose the wrong magnetic order, or give one to a crystal that really has none."], "caution": "Some of these results are doubtful; see the notes after them.", "values": {"infrared_active_lines": 6, "strongest_line_cm-1": 1973, "its_intensity_km_per_mol": 7093, "total_intensity_km_per_mol": 9392, "highest_polar_longitudinal_frequency_cm-1": 2645, "lines": [{"frequency_cm-1": 449, "symmetry": "E (⊥ c)", "relative_intensity": 2, "raman_active": true, "kinetic_energy": "O 90%", "motion": "shifts OH groups"}, {"frequency_cm-1": 493, "symmetry": "E (⊥ c)", "relative_intensity": 14, "raman_active": true, "kinetic_energy": "O 68%, Cr 30%", "motion": "stretches Cr–O"}, {"frequency_cm-1": 526, "symmetry": "A1 (∥ c)", "relative_intensity": 12, "raman_active": true, "kinetic_energy": "O 74%, Cr 24%"}, {"frequency_cm-1": 658, "symmetry": "A1 (∥ c)", "relative_intensity": 1, "raman_active": true, "kinetic_energy": "O 78%", "motion": "shifts OH groups"}, {"frequency_cm-1": 1182, "symmetry": "E (⊥ c)", "relative_intensity": 2, "raman_active": true, "kinetic_energy": "H 96%", "motion": "turns OH groups"}, {"frequency_cm-1": 1973, "symmetry": "A1 (∥ c)", "relative_intensity": 100, "raman_active": true, "kinetic_energy": "H 90%", "motion": "stretches O–H"}]}, "structure": {"cell": {"a": 2.978, "c": 13.428}, "sites": [["Cr", "3a", 0, 0, 0], ["O", "3a", 0, 0, 0.4051], ["O", "3a", 0, 0, 0.5892], ["H", "3a", 0, 0, 0.5107]], "relaxed_in": "r²SCAN+U+rVV10 (U = 1 eV on Cr)", "starting_structure": "a measured one, of the deuterated compound, from the Crystallography Open Database"}, "ground_state": {"method": "r²SCAN+U+rVV10", "program": "dft", "energy_above_hull_meV_per_atom": 20, "magnetic_order": "antiferromagnetic"}, "notes_on_the_results": {"notes": ["The Born charges, as means over directions and each element's atoms, are 2.91 for Cr, −1.97 for O and 1.03 for H. A line's dipole needn't follow from the mean Born charges, since their principal values run from 1.65 to 3.53 for Cr and from 0.16 to 2.77 for H.", "A proton lies in a short hydrogen bond, which harmonic vibrations describe poorly.", "The remaining notes are on the crystal's structure and ground state.", "The crystal lies 20 meV per atom above another structure of this formula, a measured one (COD 1008756) in space group Pmn2_1.", "In its magnetic order, a distortion strains the crystal by up to 0.6%, which is averaged out in the structure that is given."]}, "run_times": {"this_property": ["r²SCAN+U+rVV10 finite-difference Γ-point phonons with their ground state (8 atoms, 128 k-points, spin-polarised): 55 s on 16 vCPUs (Intel Xeon).", "r²SCAN+U+rVV10 single point with Berry-phase polarisation, 9 runs (8 atoms, 320 k-points, spin-polarised): 14 to 24 s each on 4 vCPUs (Intel Xeon), summing to 3.1 min.", "r²SCAN+U+rVV10 single point with Berry-phase polarisation, 8 runs (8 atoms, 320 k-points, spin-polarised): 9 to 14 s each on 16 vCPUs (Intel Xeon), summing to 89 s.", "HSE06 single point (8 atoms, 36 k-points, spin-polarised): 10 s on 16 vCPUs (Intel Xeon).", "HSE06 DFPT permittivity and Born charges with their ground state (8 atoms, 36 k-points, further k-points of its own for the field's response, spin-polarised): 94 s on 16 vCPUs (Intel Xeon).", "Together these used 79 vCPU-minutes."]}}